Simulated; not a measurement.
{"formula": "CaGeF6", "space_group": "R-3", "property": "spin–orbit splittings at the band edges", "method": {"name": "r²SCAN with spin–orbit coupling", "program": "dft", "known_error": "In our tests on 11 semiconductors with no atom heavier than tellurium, r²SCAN's split-off energies were typically 5% under the measured ones (in Carrier and Wei, arXiv:cond-mat/0403409), while its gaps are usually too narrow, and its spin splittings have had only one test against measurement (Sakano et al., arXiv:1205.3005)."}, "notes": ["The bands, and so the gap, were made self-consistent with spin–orbit coupling, with no atom moved.", "The crystal has an inversion, which with time reversal keeps every level twofold, so no band's spins are split.", "Coordinates of k are in the reciprocal axes of the conventional cell.", "The remaining notes are on the crystal's structure and ground state.", "The gap of a halide in r²SCAN is typically 25 to 35% too narrow, by our tests."], "structure": {"cell": {"a": 5.294, "c": 14.167}, "sites": [["Ca", "3a", 0, 0, 0], ["Ge", "3b", 0, 0, 0.5], ["F", "18f", 0.0712, 0.3766, 0.0931]], "relaxed_in": "r²SCAN", "starting_structure": "a calculated one from the Open Quantum Materials Database"}, "values": {"r²SCAN_gap_without_the_coupling_eV": 7.48, "r²SCAN_gap_with_the_coupling_eV": 7.48, "valence_top_at": "zone-boundary point k = (0.5, 0, 0.5)", "conduction_bottom_at": "Γ", "valence_spin_splitting_meV": 0, "valence_spin_splitting_coefficient_α_eV_Å": 0, "conduction_spin_splitting_meV": 0, "conduction_spin_splitting_coefficient_α_eV_Å": 0}, "ground_state": {"method": "r²SCAN", "program": "dft", "energy_above_hull_meV_per_atom": 0, "magnetic_order": "none"}, "notes_on_the_results": {"notes": ["Without the coupling, the valence edge at the zone-boundary point k = (0.5, 0, 0.5) has three levels within 67 meV. With it, the second pair of levels there lies 42 meV lower than the first, and the third 77 meV lower. The closest fit to one threefold level has a split-off energy of 32 meV. That doesn't count as a value, since unrelated levels can fit so small an energy by chance.", "Without the coupling, the conduction edge isn't a threefold level that lies clear of the other bands, so it gets no split-off energy."]}, "run_times": {"this_property": ["r²SCAN+SOC single point with band energies (8 atoms, 98 k-points, with a search for the band edges over many further k-points): 8 s on 16 vCPUs (AMD EPYC)."]}}